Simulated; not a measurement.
{"formula": "MnSbF4", "space_group": "I4_1/amd", "property": "infrared spectrum", "method": {"name": "r²SCAN+U (U = 1.7 eV on Mn), from the harmonic vibrations at Γ and the Born charges, with those charges from Berry phases, and with the electronic permittivity in HSE06", "program": "dft", "known_error": "In our tests of r²SCAN on 200 measured infrared and Raman lines of 41 crystals, half of the frequencies were within 1.6% and nine in ten within 7%, soft ones worst, but no intensity was compared with a measurement; none of those tests was on a magnet."}, "notes": ["In our tests HSE06's electronic permittivity was 5% below the measured one in MnO, and 7 to 25% below PBEsol+U's in four oxides.", "By symmetry, the optical modes are 2A1g + 4B1g + B2g + 5Eg, seen in Raman spectra alone; 3A2u + 4Eu, seen in infrared spectra alone; and A1u + A2g + B1u + 2B2u, seen in neither.", "Only a few kinds of bond are examined in naming a mode's motion, so it may also stretch others.", "The lines are at their harmonic, transverse frequencies. Stability away from Γ wasn't calculated. Intensities are areas, averaged over directions and for a mole of the formula as it's written. A relative one has the largest as 100, and is null where symmetry forbids the line. Brackets give the direction of the field that is absorbed. Only the main shares of the kinetic energy are given.", "The values leave out spin–orbit coupling.", "The remaining notes are on the crystal's structure and ground state.", "In our tests on five chlorides and bromides, the gap in r²SCAN with a U was up to 1.5 eV too narrow. We have tested no fluoride, whose gap may be several eV too narrow.", "r²SCAN+U can choose the wrong magnetic order, or give one to a crystal that really has none."], "caution": "Some of these results are doubtful; see the notes after them.", "structure": {"origin_choice": 2, "cell": {"a": 8.003, "c": 5.961}, "sites": [["Mn", "4a", 0, 0.75, 0.125], ["Sb", "4b", 0, 0.25, 0.375], ["F", "16h", 0, 0.0136, 0.7375]], "relaxed_in": "r²SCAN+U (U = 1.7 eV on Mn)", "starting_structure": "a calculated one from the Alexandria database"}, "values": {"infrared_active_lines": 7, "strongest_line_cm-1": 287, "its_intensity_km_per_mol": 1887, "total_intensity_km_per_mol": 2861, "highest_polar_longitudinal_frequency_cm-1": 479, "lines": [{"frequency_cm-1": 27, "symmetry": "B1u", "relative_intensity": null, "raman_active": false, "kinetic_energy": "F 100%"}, {"frequency_cm-1": 44, "symmetry": "Eg", "relative_intensity": null, "raman_active": true, "kinetic_energy": "F 43%, Sb 32%, Mn 25%"}, {"frequency_cm-1": 51, "symmetry": "B2u", "relative_intensity": null, "raman_active": false, "kinetic_energy": "F 100%"}, {"frequency_cm-1": 62, "symmetry": "A2u (∥ c)", "relative_intensity": 18, "raman_active": false, "kinetic_energy": "F 65%, Mn 29%"}, {"frequency_cm-1": 71, "symmetry": "Eu (⊥ c)", "relative_intensity": 0, "raman_active": false, "kinetic_energy": "F 94%"}, {"frequency_cm-1": 73, "symmetry": "B1g", "relative_intensity": null, "raman_active": true, "kinetic_energy": "Sb 77%, Mn 23%"}, {"frequency_cm-1": 91, "symmetry": "A2g", "relative_intensity": null, "raman_active": false, "kinetic_energy": "F 100%"}, {"frequency_cm-1": 95, "symmetry": "B2g", "relative_intensity": null, "raman_active": true, "kinetic_energy": "F 100%"}, {"frequency_cm-1": 97, "symmetry": "Eg", "relative_intensity": null, "raman_active": true, "kinetic_energy": "F 92%"}, {"frequency_cm-1": 106, "symmetry": "Eu (⊥ c)", "relative_intensity": 0, "raman_active": false, "kinetic_energy": "F 89%"}, {"frequency_cm-1": 123, "symmetry": "B1g", "relative_intensity": null, "raman_active": true, "kinetic_energy": "Mn 70%, Sb 21%"}, {"frequency_cm-1": 157, "symmetry": "Eg", "relative_intensity": null, "raman_active": true, "kinetic_energy": "F 71%, Sb 26%"}, {"frequency_cm-1": 163, "symmetry": "Eu (⊥ c)", "relative_intensity": 31, "raman_active": false, "kinetic_energy": "Sb 49%, F 27%, Mn 24%"}, {"frequency_cm-1": 180, "symmetry": "A2u (∥ c)", "relative_intensity": 0, "raman_active": false, "kinetic_energy": "Sb 46%, Mn 45%"}, {"frequency_cm-1": 180, "symmetry": "A1u", "relative_intensity": null, "raman_active": false, "kinetic_energy": "F 100%"}, {"frequency_cm-1": 194, "symmetry": "B1g", "relative_intensity": null, "raman_active": true, "kinetic_energy": "F 97%"}, {"frequency_cm-1": 198, "symmetry": "A1g", "relative_intensity": null, "raman_active": true, "kinetic_energy": "F 100%"}, {"frequency_cm-1": 216, "symmetry": "Eg", "relative_intensity": null, "raman_active": true, "kinetic_energy": "F 36%, Sb 36%, Mn 28%"}, {"frequency_cm-1": 287, "symmetry": "Eu (⊥ c)", "relative_intensity": 100, "raman_active": false, "kinetic_energy": "F 60%, Mn 40%", "motion": "stretches Mn–F"}, {"frequency_cm-1": 292, "symmetry": "Eg", "relative_intensity": null, "raman_active": true, "kinetic_energy": "F 58%, Mn 40%", "motion": "stretches Mn–F"}, {"frequency_cm-1": 339, "symmetry": "B1g", "relative_intensity": null, "raman_active": true, "kinetic_energy": "F 94%", "motion": "stretches Mn–F"}, {"frequency_cm-1": 340, "symmetry": "A2u (∥ c)", "relative_intensity": 3, "raman_active": false, "kinetic_energy": "F 96%", "motion": "stretches Mn–F"}, {"frequency_cm-1": 435, "symmetry": "A1g", "relative_intensity": null, "raman_active": true, "kinetic_energy": "F 100%", "motion": "stretches Mn–F"}, {"frequency_cm-1": 437, "symmetry": "B2u", "relative_intensity": null, "raman_active": false, "kinetic_energy": "F 100%", "motion": "stretches Mn–F"}]}, "ground_state": {"method": "r²SCAN+U", "program": "dft", "energy_above_hull_meV_per_atom": 373, "magnetic_order": "antiferromagnetic"}, "notes_on_the_results": {"notes": ["The Born charges, as means over directions and each element's atoms, are 2.73 for Mn, 3.24 for Sb and −1.49 for F. A line's dipole needn't follow from the mean Born charges, since their principal values run from 1.08 to 4.31 for Sb and from −3.05 to −0.46 for F.", "The lowest vibration at Γ, at 27 cm⁻¹, is too near zero to tell whether the crystal would distort."]}, "run_times": {"this_property": ["r²SCAN+U finite-difference Γ-point phonons with their ground state, 2 runs (12 atoms, spin-polarised): 3.9 min (160 k-points) and 5.3 min (500 k-points) on 16 vCPUs.", "r²SCAN+U single point with Berry-phase polarisation (12 atoms, 7×7×7 k-mesh, spin-polarised): 52 s on 4 vCPUs (Intel Xeon).", "r²SCAN+U single point with Berry-phase polarisation, 8 runs (12 atoms, 7×7×7 k-mesh, spin-polarised): 23 to 50 s each on 16 vCPUs (Intel Xeon), summing to 4.3 min.", "HSE06 single point (12 atoms, 45 k-points, spin-polarised): 26 s on 16 vCPUs (Intel Xeon).", "HSE06 DFPT permittivity and Born charges with their ground state (12 atoms, 45 k-points, further k-points of its own for the field's response, spin-polarised): 18 min on 32 vCPUs (Intel Xeon).", "Together these used 13 vCPU-hours."]}}